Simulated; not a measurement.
{"formula": "LiV3O6", "space_group": "P1", "property": "magnetic ordering temperature, exchange couplings and magnons", "method": {"name": "r²SCAN+U (U = 1 eV on V) fit to collinear orders' energies, with a classical Monte Carlo", "program": "The DFT code and UppASD 6.0.2", "known_error": "On oxides and fluorides with a U it was mostly too low, and came within a quarter of the measured ordering temperature for 7 of 9 in our first test but only 1 of 11 in a second, where it gave 0.1 to 2 times the measured one, and it was far too high for a ferromagnetic iodide."}, "notes": ["These values belong to the calculated collinear order, which may well not be the real one, and another order would have others.", "The couplings are from the energies of collinear orders, with the relaxed crystal held. 27 runs were made, in cells of up to 20 atoms. The k-meshes have 60 to 120 points.", "The Curie–Weiss temperature is much rougher than an ordering temperature, and can have the wrong sign where couplings compete.", "A coupling's neighbours are the number of such pairs that an atom of its first site has, on average.", "With a U the couplings and magnons may still be too strong. Classical spins order too low, which can hide that in the temperature.", "An element's sites are numbered as they come in the structure.", "The remaining notes are on the crystal's structure and ground state.", "The crystal lies 32 meV per atom above another structure of this formula, one built by analogy with a form of LiMn₃O₆, in space group Cm.", "In our tests on oxides, the gap in r²SCAN with a U missed measured ones by 0.5 eV on average, and was about as often too wide as too narrow.", "r²SCAN+U can choose the wrong magnetic order, or give one to a crystal that really has none."], "caution": "Some of these results are doubtful; see the notes after them.", "values": {"neel_temperature_K": null, "mean_field_temperature_K": 208, "curie_weiss_temperature_K": 151, "model_keeps_the_order": true, "magnon_bandwidth_meV": 148, "fastest_magnon_speed_km_per_s": 6.7, "mean_spins_with_what_they_induce_μB": {"V1": 1.0, "V2": 1.0, "V3": 2.0}, "chief_couplings": [{"pair": "V2–V3", "distance_Å": 2.78, "neighbours": 1, "spins": "parallel", "J_meV": 6.1}, {"pair": "V2–V3", "distance_Å": 3.31, "neighbours": 1, "spins": "parallel", "J_meV": 16.1}, {"pair": "V2–V3", "distance_Å": 3.4, "neighbours": 1, "spins": "opposed", "J_meV": 4.8}, {"pair": "V2–V3", "distance_Å": 3.46, "neighbours": 1, "spins": "parallel", "J_meV": 16.1}, {"pair": "V1–V2", "distance_Å": 2.81, "neighbours": 1, "spins": "opposed", "J_meV": -26.4}, {"pair": "V1–V2", "distance_Å": 2.94, "neighbours": 1, "spins": "parallel", "J_meV": 4.1}, {"pair": "V1–V2", "distance_Å": 4.09, "neighbours": 1, "spins": "parallel", "J_meV": 2.5}, {"pair": "V1–V3", "distance_Å": 3.57, "neighbours": 1, "spins": "opposed", "J_meV": 7.0}, {"pair": "V1–V3", "distance_Å": 3.6, "neighbours": 1, "spins": "opposed", "J_meV": 3.5}, {"pair": "V1–V3", "distance_Å": 3.66, "neighbours": 1, "spins": "parallel", "J_meV": 10.1}, {"pair": "V1–V3", "distance_Å": 3.66, "neighbours": 1, "spins": "parallel", "J_meV": 8.9}, {"pair": "V1–V3", "distance_Å": 3.69, "neighbours": 1, "spins": "opposed", "J_meV": -4.2}]}, "structure": {"cell": {"a": 4.887, "b": 4.988, "c": 5.343, "alpha": 62.95, "beta": 89.78, "gamma": 61.27}, "sites": [["Li", "1a", 0, 0, 0], ["V", "1a", 0.2112, 0.5558, 0.6401], ["V", "1a", 0.5051, 0.9909, 0.5343], ["V", "1a", 0.6968, 0.5792, 0.1404], ["O", "1a", 0.1119, 0.4325, 0.3571], ["O", "1a", 0.3364, 0.7432, 0.8326], ["O", "1a", 0.4158, 0.7605, 0.3537], ["O", "1a", 0.5799, 0.091, 0.8367], ["O", "1a", 0.7884, 0.0717, 0.3614], ["O", "1a", 0.9334, 0.4899, 0.8344]], "relaxed_in": "r²SCAN+U (U = 1 eV on V)", "starting_structure": "a calculated one from the Materials Project"}, "ground_state": {"method": "r²SCAN+U", "program": "dft", "energy_above_hull_meV_per_atom": 32, "magnetic_order": "antiferromagnetic", "kind_of_order_is_decided_in_this_method": false}, "notes_on_the_results": {"notes": ["They are fitted to E = −Σ J e·e over pairs of unit vectors, so a positive J favours parallel spins. There are 16 couplings, out to 4.9 Å, which take in those of longer bonds. Of the couplings, 4 are too small to tell from none, and taken as none. The fit has no separate term for one bond within that reach, at 4.89 Å, so its coupling is either missing or taken in by others. The fit misses the energies by 0.83 meV per spin, where those energies span 56 meV per spin. So large a misfit could hide weak couplings that matter, so the results are rough.", "All of one atom's couplings add up to: V1 +45.8, V2 +66.5, V3 +46.3 meV. In such a sum each counts as positive where it favours this order. In the model, parallel spins lie 10 meV per spin above this order, with the structure held.", "This order isn't quite stable in the model, but cooling it in UppASD finds nothing that is lower by a thousandth of its energy.", "In a classical Monte Carlo (UppASD) it orders at 106 K, against 208 K in mean field. In one direction the order has next to no stiffness, so the Monte Carlo's figure depends much on the shape of the sample that was simulated, and isn't given as a value.", "The magnons are from linear spin-wave theory without anisotropy. The long waves' speed in the slowest direction couldn't be settled.", "With the same couplings, quantum spins that all had one S would have mean-field and Curie–Weiss temperatures (S + 1)/S times as large as these classical ones. But the model's moments differ in size, and if the real spins do too, no such factor holds."]}, "run_times": {"this_property": ["r²SCAN+U single point, 23 runs (20 atoms, 60 k-points, spin-polarised): 11 to 30 s each on 16 vCPUs (Intel Xeon), summing to 7.9 min.", "r²SCAN+U single point, 4 runs (10 atoms, 120 k-points, spin-polarised): 29 to 36 s each on 4 vCPUs (Intel Xeon), summing to 2.2 min.", "UppASD, classical Heisenberg Monte Carlo temperature scan with the model's ground state and spin waves (6 spins and 24 couplings per cell, supercells of some thousands of spins): 20 s on 16 vCPUs (AMD EPYC).", "Together these used 2.3 vCPU-hours."]}}